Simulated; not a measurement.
{"formula": "Nb2MnCo3", "space_group": "R-3m", "property": "Bader charges", "method": {"name": "r²SCAN, with Bader's analysis of the density", "program": "our DFT code", "known_error": "In our tests on over 100 crystals, our DFT code's and VASP's mean charges of an element differed by 0.01 e in the median, and by about 0.3 e at most, in perchlorates, where our DFT code's match a calculation with all the electrons."}, "notes": ["A Bader charge is not an oxidation state: in a salt it's usually smaller, and in an alloy it also counts how the atoms share the space.", "Our own script averages the atoms' charges, and gives any maximum of the density on a bond between two like atoms of a non-metal or metalloid to those atoms.", "Electrons between the atoms, as in an electride, count as an atom's unless the density has a maximum there.", "The remaining notes are on the crystal's structure and ground state.", "r²SCAN puts the magnetic metals Cr, Fe and Co too low in energy beside many of their compounds, so one that has been made can seem unstable, most of all where that element is among its competing phases.", "r²SCAN can give a metal moments that are too large, or that the real one lacks, and can choose the wrong order."], "caution": "The crystal's structure or ground state is in some doubt; see the notes after the results.", "structure": {"cell": {"a": 4.859, "c": 11.618}, "sites": [["Nb", "6c", 0, 0, 0.3738], ["Mn", "3a", 0, 0, 0], ["Co", "9d", 0.5, 0, 0.5]], "relaxed_in": "r²SCAN", "starting_structure": "a calculated one from the Alexandria database"}, "values": {"mean_charges_e": {"Nb": 0.9, "Mn": 0.03, "Co": -0.61}, "mean_basin_volumes_Å3": {"Nb": 14.5, "Mn": 11.7, "Co": 12.8}}, "ground_state": {"method": "r²SCAN", "program": "our DFT code", "energy_above_hull_meV_per_atom": 122, "magnetic_order": "antiferromagnetic", "kind_of_order_is_decided_in_this_method": false}, "notes_on_the_results": {"notes": ["The remaining notes are on the crystal's structure and ground state.", "The magnetic order is undecided, since the lowest states are too close to rank with confidence.", "In its magnetic order, a distortion strains the crystal by up to 1.7% and shifts atoms by up to 0.05 Å, which is averaged out in the structure that is given."]}, "run_times": {"this_property": ["Our DFT code, r²SCAN single point with Bader charges (12 atoms, 500 k-points, spin-polarised): 82 s on 16 vCPUs (AMD EPYC)."]}}